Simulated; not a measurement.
{"formula": "SrMgTe2", "space_group": "R-3m", "property": "phonon spectrum", "method": {"name": "harmonic phonons by finite displacements in r²SCAN+rVV10", "program": "The DFT code for the forces and phonopy 4.13 for the interpolation, with our own scripts for the force constants and sums", "known_error": "In our tests of r²SCAN on insulators without moments, the highest optical frequency at Γ, without any longitudinal shift, was typically 1.3% from the measured one (91 crystals) and the entropy at 298 K 1.2% (62), with nine in ten within about 6 and 4%, but one soft polar mode was 30% too low."}, "notes": ["The force constants are from frozen waves at 8 distinct wavevectors, on a superlattice that is at least 17 Å across.", "The LO–TO splitting is from Born charges and ε∞ found by perturbation theory with r²SCAN.", "The optical frequencies at Γ are without the shift of the longitudinal modes.", "The sums over the modes are given whether or not the crystal survives to each temperature, and leave out anharmonicity and thermal expansion.", "An instability between the calculated wavevectors could be missed, as could a weak one to a uniform strain.", "The Debye temperature is that of a Debye spectrum with the same mean frequency, and can lie far from the usual one, which rests on the sound waves.", "The dispersion's lines are in the reciprocal axes of the conventional cell, and run from Γ up to the wave that doubles the primitive cell. A point with * is interpolated, which is least sure for the lowest branches, and can make a real mode imaginary. At ζ = 0 the longitudinal modes have their shift for that direction.", "Wavevectors q are in the reciprocal axes of the conventional cell.", "The values leave out spin–orbit coupling.", "The remaining notes are on the crystal's structure and ground state.", "The gap in r²SCAN+rVV10 is typically 20 to 30% too narrow, by our tests.", "With spin–orbit coupling a gap in r²SCAN+rVV10 is usually too narrow, so it needn't be nearer the real one than the gap without."], "values": {"has_imaginary_modes": false, "highest_frequency_cm-1": 244, "optical_frequencies_at_gamma_cm-1": [84, 84, 108, 108, 121, 127, 150, 150, 220], "highest_longitudinal_frequency_at_gamma_cm-1": 244, "frequencies_at_zone_boundary_cm-1": {"q = (0, 0, 3/2)": [45, 45, 59, 59, 83, 83, 116, 116, 150, 150, 173, 244], "q = (0, 1/2, 1)": [51, 54, 81, 82, 83, 115, 118, 121, 137, 148, 150, 221], "q = (1/2, 0, 1/2)": [54, 73, 80, 80, 94, 106, 120, 135, 141, 143, 148, 203]}, "dispersion_cm-1": {"(ζ, 0, 0)": {"ζ = 0": [0, 0, 0, 84, 84, 108, 109, 121, 127, 150, 220, 224], "ζ = 3/8*": [51, 70, 75, 78, 95, 100, 120, 127, 144, 148, 149, 214], "ζ = 3/4": [43, 44, 64, 84, 98, 111, 112, 129, 137, 149, 171, 192], "ζ = 9/8*": [38, 44, 64, 67, 75, 103, 116, 117, 145, 147, 182, 226], "ζ = 3/2": [51, 54, 81, 82, 83, 115, 118, 121, 137, 148, 150, 221]}, "(ζ, ζ, 0)": {"ζ = 0": [0, 0, 0, 84, 84, 108, 109, 121, 127, 150, 220, 224], "ζ = 1/6*": [47, 59, 75, 78, 88, 102, 121, 123, 139, 149, 172, 209], "ζ = 1/4": [63, 66, 77, 84, 97, 110, 119, 129, 142, 144, 160, 190], "ζ = 1/3*": [62, 76, 76, 91, 98, 108, 124, 132, 137, 140, 172, 173], "ζ = 1/2": [51, 54, 81, 82, 83, 115, 118, 121, 137, 148, 150, 221]}, "(0, 0, ζ)": {"ζ = 0": [0, 0, 0, 84, 84, 108, 108, 121, 150, 150, 170, 244], "ζ = 3/8*": [14, 14, 23, 80, 80, 110, 110, 118, 150, 150, 170, 244], "ζ = 3/4*": [27, 27, 45, 73, 73, 110, 113, 113, 150, 150, 172, 244], "ζ = 9/8*": [39, 39, 65, 65, 65, 98, 115, 115, 150, 150, 172, 244], "ζ = 3/2": [45, 45, 59, 59, 83, 83, 116, 116, 150, 150, 173, 244]}}, "density_of_states": {"bin_width_cm-1": 20, "percent_of_modes": [0, 2, 10, 15, 14, 13, 19, 14, 4, 4, 4, 1, 0]}, "mean_frequency_cm-1": 113, "mean_frequency_by_element_cm-1": {"Sr": 110, "Mg": 159, "Te": 92}, "debye_temperature_of_the_mean_frequency_K": 217, "widest_gap_cm-1": 0, "zero_point_energy_meV_per_atom": 21.1, "vibrational_free_energy_meV_per_atom": {"50 K": 20, "100 K": 14, "200 K": -13, "298 K": -52, "600 K": -215, "1000 K": -491}, "vibrational_entropy_J_per_K_mol_atoms": {"50 K": 6.6, "100 K": 17.8, "200 K": 33.0, "298 K": 42.5, "600 K": 59.7, "1000 K": 72.4}, "isochoric_heat_capacity_J_per_K_mol_atoms": {"50 K": 11.9, "100 K": 19.8, "200 K": 23.4, "298 K": 24.2, "600 K": 24.8, "1000 K": 24.9}, "isochoric_specific_heat_at_298_K_J_per_g_K": 0.264, "mean_on_site_force_constant_N_per_m": {"Sr": 69, "Mg": 38, "Te": 71}, "rms_displacement_along_one_axis_at_298_K_Å": {"Sr": 0.11, "Mg": 0.132, "Te": 0.103}, "rms_displacement_along_one_axis_at_0_K_Å": {"Sr": 0.045, "Mg": 0.069, "Te": 0.041}, "rms_displacement_by_axis_at_298_K_Å": {"Sr": {"c": 0.114, "perpendicular to c": 0.108}, "Mg": {"c": 0.134, "perpendicular to c": 0.132}, "Te": {"c": 0.1, "perpendicular to c": 0.105}}}, "structure": {"cell": {"a": 4.443, "c": 21.936}, "sites": [["Sr", "3a", 0, 0, 0], ["Mg", "3b", 0, 0, 0.5], ["Te", "6c", 0, 0, 0.2395]], "relaxed_in": "r²SCAN+rVV10", "starting_structure": "a calculated one from the Alexandria database"}, "ground_state": {"method": "r²SCAN+rVV10", "program": "dft", "energy_above_hull_meV_per_atom": 57, "magnetic_order": "none"}, "notes_on_the_results": {"notes": ["The zone's boundary is listed only where a wave doubles the cell. The softest mode there has 64% of its kinetic energy on Te and 36% on Sr, and moves the atoms mostly perpendicular to c. Sr moves furthest.", "The spectrum has no gap wider than 6 cm⁻¹."]}, "run_times": {"this_property": ["r²SCAN+rVV10 single point, 7 runs (4 atoms, 256 k-points): 7 to 21 s each on 4 vCPUs (Intel Xeon), summing to 1.9 min.", "r²SCAN+rVV10 single point, 27 runs: from 10 s (8 atoms, 128 k-points) to 41 s (16 atoms, 64 k-points) on 16 vCPUs (Intel Xeon), summing to 9.6 min.", "r²SCAN DFPT permittivity and Born charges with their ground state (4 atoms, 108 k-points, 256-point k-mesh for the density and further k-points of its own for the field's response): 35 s on 4 vCPUs (Intel Xeon).", "phonopy, phonon spectrum and thermal properties from given force constants (4 atoms): 1 s on 4 vCPUs (Intel Xeon).", "phonopy, phonon density of states from given force constants (4 atoms): 1 s on 4 vCPUs (Intel Xeon).", "phonopy, phonon dispersion from given force constants (4 atoms): 1 s on 4 vCPUs (Intel Xeon).", "Together these used 2.7 vCPU-hours."]}}